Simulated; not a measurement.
{"formula": "MgMo4Ir5", "space_group": "P4/mmm", "property": "orbital make-up of the electronic states", "method": {"name": "r²SCAN, with Löwdin's projections of the states", "program": "our DFT code", "known_error": "In our tests on 61 crystals, our DFT code and VASP agreed within 0.05 eV on a centre and 1 point on a share nine times in ten, but another choice of orbitals often changes a share by 10 to 60% of itself, and typically moves a centre by 0.1 eV, or by 0.3 for an early metal's d and 0.7 for a metal's p."}, "notes": ["Our DFT code projects the states on free atoms' orbitals, made orthogonal by Löwdin's method, and our own script averages over energy, so counts and shares are approximate.", "A shell's centre is the mean energy of the middle 80% of its filled states, over all its element's atoms, and its marks are the means around their 10% and 90% points. Its count includes its share of the bonds, so a formally empty shell has one too.", "Energies are from the Fermi level, and states are counted down to −12 eV, or −17 for Mo 4d. A shell may have gaps between its marks, so its centre is a mean and needn't be a level. Weight in a distant band can pull a mark far out, and the centre too.", "Densities of states are of both spins, and are converged to about 5%, except beside narrow peaks and in dips. Those at the Fermi level are averaged over about 0.1 eV, so beside a steep edge they take in its tail.", "The rest of the states lies in shells that aren't named, such as most elements' outer s, or in no orbital, as between the atoms. Most metals' empty p shells aren't projected on, so their neighbours' counts and shares take in part of that weight.", "These states are calculated without spin–orbit coupling, which would split Ir 5d."], "structure": {"cell": {"a": 2.786, "c": 19.064}, "sites": [["Mg", "1a", 0, 0, 0], ["Mo", "2g", 0, 0, 0.1957], ["Mo", "2g", 0, 0, 0.3986], ["Ir", "1d", 0.5, 0.5, 0.5], ["Ir", "2h", 0.5, 0.5, 0.1015], ["Ir", "2h", 0.5, 0.5, 0.2989]], "relaxed_in": "r²SCAN", "starting_structure": "a calculated one from the Alexandria database"}, "values": {"filled_shells": {"Mo 4d": {"electrons_per_atom": 5.2, "centre_eV": -3.02, "lower_mark_eV": -5.8, "upper_mark_eV": -0.6}, "Ir 5d": {"electrons_per_atom": 7.9, "centre_eV": -3.33, "lower_mark_eV": -5.6, "upper_mark_eV": -1.0}}, "states_at_the_fermi_level_per_eV_per_atom": 0.5, "mean_states_per_eV_per_atom_in_ranges_from_the_fermi_level": {"−1.5 to 0 eV": 0.92, "−0.3 to 0 eV": 0.64, "0 to 0.3 eV": 0.43, "0 to 1.5 eV": 0.65}, "shares_at_the_fermi_level_percent": {"Mo 4d": 47, "Ir 5d": 39, "the rest": 14}, "states_at_the_fermi_level_per_eV_per_atom_of_its_element": {"Mo 4d": 0.59, "Ir 5d": 0.39}}, "ground_state": {"method": "r²SCAN", "program": "our DFT code", "energy_above_hull_meV_per_atom": 22, "magnetic_order": "none"}, "notes_on_the_results": {"notes": ["Within 1.5 eV of the Fermi level the density of states, per eV and atom and averaged over about 0.1 eV, is highest (1.21) at the lower end of that range. Within 1.5 eV of the Fermi level it is lowest (0.40) at +0.30 eV."]}, "run_times": {"this_property": ["Our DFT code, r²SCAN single point with density of states (10 atoms, 507 k-points, 2,116-point k-mesh for the density of states): 23 s on 16 vCPUs (AMD EPYC)."]}}